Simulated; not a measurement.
{"formula": "LiTaOsGe", "space_group": "F-43m", "property": "spin–orbit splittings at the band edges", "method": {"name": "r²SCAN with spin–orbit coupling", "program": "dft", "known_error": "In our tests on 11 semiconductors with no atom heavier than tellurium, r²SCAN's split-off energies were typically 5% under the measured ones (in Carrier and Wei, arXiv:cond-mat/0403409), while its gaps are usually too narrow, and its spin splittings have had only one test against measurement (Sakano et al., arXiv:1205.3005)."}, "notes": ["The bands, and so the gap, were made self-consistent with spin–orbit coupling, with no atom moved.", "Coordinates of k are in the reciprocal axes of the conventional cell.", "The remaining notes are on the crystal's structure and ground state.", "In an intermetallic compound, boride, carbide or silicide of a transition metal, the gap in r²SCAN can be too wide as well as too narrow."], "structure": {"cell": {"a": 6.113}, "sites": [["Li", "4a", 0, 0, 0], ["Ta", "4c", 0.25, 0.25, 0.25], ["Os", "4b", 0.5, 0.5, 0.5], ["Ge", "4d", 0.75, 0.75, 0.75]], "relaxed_in": "r²SCAN", "starting_structure": "a calculated one from the Alexandria database"}, "values": {"r²SCAN_gap_without_the_coupling_eV": 0.81, "r²SCAN_gap_with_the_coupling_eV": 0.74, "valence_top_at": "L", "conduction_bottom_at": "near k = (1, 0.01, 0)", "valence_spin_splitting_meV": 0, "valence_spin_splitting_coefficient_α_eV_Å": 0.11, "conduction_spin_splitting_meV": 6, "conduction_spin_splitting_coefficient_α_eV_Å": 0.22}, "ground_state": {"method": "r²SCAN", "program": "dft", "energy_above_hull_meV_per_atom": 0, "magnetic_order": "none"}, "notes_on_the_results": {"notes": ["Without the coupling, neither edge is a threefold level that lies clear of the other bands, so no split-off energy is given.", "Spins at the valence edge: the band's two branches lie within 1 meV of each other. Near L they part by 2αk, with a linear coefficient α of 0.11 eV Å along [1 1 1] and next to nothing across it. The two branches carry next to no spin.", "Spins at the conduction edge: the band's two branches lie 6.2 meV apart. The edge lies 0.014 Å⁻¹ from X, where time reversal makes them meet, and 1.0 meV lower than the band there. Near X they part by 2αk, with a linear coefficient α of 0.22 eV Å across [1 0 0] and next to nothing along it. The spins turn the opposite way to k as k goes round the point, in Dresselhaus's pattern. Their component along any one axis makes up at most 50% of their squared length, with each direction of k weighted by its splitting squared. The points that are equivalent to it, or nearly, have other axes, and over them all the share is 33%. Rashba's pattern makes up 0% of the spins' squared length, with the same weights."]}, "run_times": {"this_property": ["r²SCAN+SOC single point with band energies (4 atoms, 6×6×6 k-mesh, with a search for the band edges over many further k-points): 13 s on 4 vCPUs (Intel Xeon)."]}}